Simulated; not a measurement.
{"formula": "BaBe2Si2O7", "space_group": "Pmn2_1", "property": "Pockels effect", "method": {"name": "r²SCAN perturbation theory for χ⁽²⁾, the Raman tensors, the Born charges and the vibrations at Γ, in a clamped cell at 0 K and at low optical frequency", "program": "The DFT code, with our own scripts for combining those by Veithen, Gonze and Ghosez's formula", "known_error": "In our tests on ten bulk crystals with gaps over 1.5 eV in r²SCAN, a main entry was typically 16% from the measured one and 0.6 to 1.3 times it, but three or four times off against films of AlN and GaN, and other entries were rougher."}, "notes": ["r is in Voigt's notation, with x, y and z along a, b and c. Symmetry gives the entries that aren't listed, and all change sign in the inverted crystal.", "Each largest value is over all polarisations of the light and directions of the field. The field's sense, which isn't given, is the one that makes r positive, and its parts' signs follow that.", "A field E changes the refractive index n by −n³rE/2.", "The remaining notes are on the crystal's structure and ground state.", "The gap in r²SCAN is typically 20 to 30% too narrow, by our tests."], "values": {"largest_r_pm_per_V": 0.87, "largest_n3r_pm_per_V": 4.34, "largest_n3r_over_the_permittivity_along_the_field_pm_per_V": 0.49, "of_the_largest_r": {"light_polarised": "at θ = 66° from z and φ = 90° from x", "field": "at θ = 40° from z and φ = 90° from x", "electrons_part_pm_per_V": 0.25, "ions_part_pm_per_V": 0.63, "clamped_permittivity_along_the_field": 8.94, "vibrations_that_give_most": [{"frequency_cm-1": 109, "part_pm_per_V": 0.43, "kinetic_energy": "56% on Ba, 30% on O and 10% on Si"}, {"frequency_cm-1": 688, "part_pm_per_V": -0.27, "kinetic_energy": "56% on O, 32% on Si and 12% on Be"}, {"frequency_cm-1": 104, "part_pm_per_V": 0.24, "kinetic_energy": "57% on Ba, 28% on O and 11% on Si"}]}, "of_the_largest_n3r_over_the_permittivity": {"light_polarised": "along b", "field": "along c", "refractive_index": 1.708, "r_pm_per_V": 0.86, "electrons_part_pm_per_V": 0.26, "ions_part_pm_per_V": 0.59, "clamped_permittivity_along_the_field": 8.73, "vibrations_that_give_most": [{"frequency_cm-1": 109, "part_pm_per_V": 0.62, "kinetic_energy": "56% on Ba, 30% on O and 10% on Si"}, {"frequency_cm-1": 688, "part_pm_per_V": -0.35, "kinetic_energy": "56% on O, 32% on Si and 12% on Be"}]}, "r_pm_per_V": {"r23": 0.86, "r42": 0.76, "r13": 0.59, "r33": -0.3, "r51": 0.21}, "electrons_parts_pm_per_V": {"r23": 0.26, "r42": 0.27, "r13": 0.16, "r33": -0.4, "r51": 0.16}, "ions_parts_pm_per_V": {"r23": 0.59, "r42": 0.49, "r13": 0.43, "r33": 0.1, "r51": 0.05}, "refractive_indices_for_light_polarised": {"along a": 1.697, "along b": 1.708, "along c": 1.704}}, "measured": ["Measured on BaBe2Si2O7 (barylite, orthorhombic): refractive index 1.7 (at 589 nm, single value)."], "structure": {"cell": {"a": 11.648, "b": 4.918, "c": 4.675}, "sites": [["Ba", "2a", 0, 0.2027, 0], ["Be", "4b", 0.2491, 0.8308, 0.007], ["Si", "4b", 0.1285, 0.675, 0.5209], ["O", "2a", 0, 0.7751, 0.4093], ["O", "4b", 0.133, 0.7302, 0.8603], ["O", "4b", 0.1394, 0.3553, 0.4522], ["O", "4b", 0.2231, 0.8663, 0.3579]], "relaxed_in": "r²SCAN", "starting_structure": "a measured one from the Crystallography Open Database"}, "ground_state": {"method": "r²SCAN", "program": "dft", "energy_above_hull_meV_per_atom": 0, "magnetic_order": "none"}, "notes_on_the_results": {"notes": ["The electrons' response keeps r²SCAN's own gap, which is about 6.6 eV on its k-mesh, though a mesh can miss the band edges. The cell is clamped, as above its acoustic resonances, so the part that a piezoelectric strain adds is left out.", "The product n³r is largest for about the same light and field as r."]}, "run_times": {"this_property": ["r²SCAN DFPT Raman tensors and χ⁽²⁾ with their ground state (24 atoms, 32 k-points, further k-points of its own for the field's response): 40 s on 16 vCPUs (AMD EPYC).", "r²SCAN DFPT Γ-point phonons, permittivity and Born charges with their ground state (24 atoms, 32 k-points, further k-points of its own for the field's response): 42 s on 16 vCPUs (AMD EPYC).", "Together these used 22 vCPU-minutes."]}}